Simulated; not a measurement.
{"formula": "Li4SnP6O18", "space_group": "P1", "property": "Bader charges", "method": {"name": "r²SCAN, with Bader's analysis of the density", "program": "our DFT code", "known_error": "In our tests on over 100 crystals, our DFT code's and VASP's mean charges of an element differed by 0.01 e in the median, and by about 0.3 e at most, in perchlorates, where our DFT code's match a calculation with all the electrons."}, "notes": ["Sites are numbered by element in the order of the structure's list, and are given only where an element's atoms differ by 0.05 e or more.", "A Bader charge is not an oxidation state: in a salt it's usually smaller, and in an alloy it also counts how the atoms share the space.", "Our own script averages the atoms' charges, and gives any maximum of the density on a bond between two like atoms of a non-metal or metalloid to those atoms.", "The values leave out spin–orbit coupling.", "The remaining notes are on the crystal's structure and ground state.", "The gap in r²SCAN is typically 20 to 30% too narrow, by our tests."], "values": {"mean_charges_e": {"Li": 0.92, "Sn": 1.61, "P": 3.85, "O": -1.58}, "charges_of_unlike_sites_e": {"O1": -1.6, "O2": -1.56, "O3": -1.57, "O4": -1.55, "O5": -1.6, "O6": -1.6, "O7": -1.61, "O8": -1.61, "O9": -1.61, "O10": -1.57, "O11": -1.54, "O12": -1.55, "O13": -1.56, "O14": -1.6, "O15": -1.6, "O16": -1.55, "O17": -1.57, "O18": -1.58}, "mean_basin_volumes_Å3": {"Li": 3.5, "Sn": 20.5, "P": 2.9, "O": 15.9}}, "structure": {"cell": {"a": 7.274, "b": 7.395, "c": 7.465, "alpha": 112.85, "beta": 106.28, "gamma": 98.64}, "sites": [["Li", "1a", 0, 0, 0], ["Li", "1a", 0.009, 0.3432, 0.3088], ["Li", "1a", 0.3902, 0.1253, 0.4263], ["Li", "1a", 0.712, 0.2567, 0.8611], ["Sn", "1a", 0.8043, 0.8052, 0.4584], ["P", "1a", 0.0862, 0.3006, 0.7434], ["P", "1a", 0.0884, 0.6388, 0.0997], ["P", "1a", 0.354, 0.4008, 0.1535], ["P", "1a", 0.342, 0.8614, 0.6794], ["P", "1a", 0.6118, 0.9839, 0.0948], ["P", "1a", 0.6128, 0.6287, 0.7547], ["O", "1a", 0.0668, 0.5268, 0.8568], ["O", "1a", 0.1005, 0.2646, 0.5397], ["O", "1a", 0.1114, 0.8595, 0.1622], ["O", "1a", 0.1191, 0.7919, 0.5837], ["O", "1a", 0.2158, 0.2609, 0.1917], ["O", "1a", 0.298, 0.3188, 0.9044], ["O", "1a", 0.302, 0.6165, 0.2129], ["O", "1a", 0.401, 0.9573, 0.928], ["O", "1a", 0.4078, 0.6534, 0.6281], ["O", "1a", 0.4621, 1.0031, 0.63], ["O", "1a", 0.5727, 0.4474, 0.2577], ["O", "1a", 0.587, 0.0323, 0.2957], ["O", "1a", 0.5907, 0.4102, 0.6983], ["O", "1a", 0.6258, 0.7496, 0.992], ["O", "1a", 0.7793, 0.1152, 0.0798], ["O", "1a", 0.7831, 0.7526, 0.732], ["O", "1a", 0.927, 0.1485, 0.7499], ["O", "1a", 0.9293, 0.5118, 0.1281]], "relaxed_in": "r²SCAN", "starting_structure": "a calculated one from the Materials Project"}, "ground_state": {"method": "r²SCAN", "program": "our DFT code", "energy_above_hull_meV_per_atom": 34, "magnetic_order": "none"}, "run_times": {"this_property": ["Our DFT code, r²SCAN single point with Bader charges (29 atoms, 5×5×5 k-mesh): 54 s on 16 vCPUs (Intel Xeon)."]}}